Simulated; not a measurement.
{"fragment": "H", "formula": "H", "covered_by": "(Cp)*, 7 in the cell, or 3.9 a nm²", "abbreviations": {"Cp": "cyclopentadienyl, C5H5"}, "face": "C54-TiSi₂(111)", "about": "Part of a network of reactions for the thermal atomic layer deposition of TiSi2 on itself. The slab was cut from the crystal at rev-vdW-DF2's lattice (a = 4.805, b = 8.267, c = 8.541 Å), and is 6.9 Å thick, with its lowest 42% of atoms held and Si outermost. In rev-vdW-DF2 it had the lowest surface energy of 26 endings of 9 low-index faces that aren't polar, each in its smallest cell, at chemical potentials midway between those of the film's equilibria with its two neighbouring solids. In rev-vdW-DF2's tests of this slab with Cl, CO and an adatom, a finer k-mesh than the energies' moved an energy of adsorption by up to 0.01 eV (1.1%), a wider cell (where the site was the same) by 0.006 eV (0.5%), and more held layers by 0.04 eV (3.5%), where the percentages are of those energies' mean size. The film is taken to be this form of the crystal, though it may grow in another, or be amorphous.", "method": "Plane-wave PAW DFT in our DFT code. rev-vdW-DF2 made the structures and vibrations, from starts that learned potentials proposed, and r²SCAN+rVV10, optB88-vdW and RPBE are single points on those structures. optB88-vdW is close kin to rev-vdW-DF2, so their agreement shows little. RPBE has no dispersion, so it binds large fragments too weakly, to the slab and to each other. A star marks what is adsorbed. Energies are electronic, with no zero-point energy unless they say so. PET-MAD ran with D3 dispersion. The slab is Ti32Si64, with its lowest 40 atoms held, in a cell of 1.82 nm² by 25 Å, with a dipole correction. Its k-mesh is 2×2 shifted for structures and 2×2 shifted for energies, which are extrapolated from a Gaussian smearing of 0.2 eV. Each energy had a search for lower electronic states. rev-vdW-DF2's also tested for a magnet, and the other methods have spin only where it found one. In a bond or a structure the slab's atoms are marked (s) and the layer's (l), and z is from the slab's highest atom under the layer alone. Atoms count as bonded within 1.22 times the sum of their covalent radii plus 0.1 Å, and hollows of different stacking aren't told apart. Wavenumbers are with the slab held still, so by the reduced mass the stretch of a bond to one of its atoms is too low, by up to about half where that atom is much the lighter. The layer is held still too, so the stretch of a heavy atom's bond to one of its light atoms can be several times too low. The layer's copies are spectators, and whatever the equation names is added to them. Every structure has that same count, which stay whole on the slab but are arranged anew, and its energy is taken against the layer alone, as its own search arranged it, which needn't be the lowest way. What is added can squeeze the spectators into the rest of a small cell, which can cost more than on a wide face at this coverage. Only a metal atom that is added, bare or in a complex, may bond to spectators, and not if one of its ligands is their like. Any other bond to one counts as another species, and so as another step. Whether such a layer would form, or last at a process's temperature, isn't tested here.", "the_layer_alone_in_rev-vdW-DF2": {"copies_by_their_bonds": {"C to 1 Si": 6, "C to 1 Si and 1 Ti; H to 1 Ti": 1}}, "known_errors": ["Against 9 binding energies of H, O and small molecules on Ru, Rh and Ir, derived from measurements, the mean absolute error was 0.33 eV (29% of the mean size) in rev-vdW-DF2, 0.49 (43%) in r²SCAN+rVV10, 0.33 (29%) in optB88-vdW and 0.29 (25%) in RPBE. In rev-vdW-DF2, all of them were too strong. RPBE's error is mostly that of NH₃ and two alkanes, which it binds too weakly or not at all. In rev-vdW-DF2, 7 differences between them of over 0.2 eV (0.61 on average) were 25% off, and 100% had the right sign. So rev-vdW-DF2 missed our pass mark (0.2 eV and 25%, with differences under 50% off and 85% right in sign). Trends between faces are barely tested. No measured case had a halogen, a precursor or a large ligand, or was on Mo or a compound.", "That check is of clean faces. Among spectators only two values were checked, water's binding among O on Ru and CO's barrier to burning among O on Rh (with 0.44 of a layer, against the measured 0.5), and the mean absolute error was 0.18 eV (20% of the mean size) in rev-vdW-DF2, 0.33 (37%) in r²SCAN+rVV10, 0.18 (21%) in optB88-vdW and 0.27 (30%) in RPBE. These are too few for a pass.", "A lower arrangement may exist. A fragment that is no step's reactant has seldom had such a start.", "Of 161 random states and tops on covered faces, a search twice as long from another seed found one lower by over 0.1 eV for 29 (18%), by 1.12 eV at most, and only a higher one for 25. It found one for 1 of the 2 that had none.", "In 14 random cases with no spin in the narrower cells, VASP's r²SCAN+rVV10 gave the saddles' heights over their two ends within 0.008 eV of this program's on average (1.0% of their mean size), and 0.04 eV at worst."], "search": "The learned potential PET-MAD relaxed 72 starts, and then 32 changes to the lowest. Some were set aside, as a spectator rose out of contact with the slab (10 starts); it bonded to a spectator (9 starts); one of the slab's atoms left its site (2 starts). Another learned potential relaxed the lowest again. DFT relaxed 4 of the proposed structures.", "reaction": "0.5 H2(g) → H*", "its_energy_eV": {"covered": {"rev-vdW-DF2": -0.5, "r²SCAN+rVV10": -0.55, "optB88-vdW": -0.49, "RPBE": -0.35, "range": "0.20 eV, 42% of their mean size (0.06 eV without RPBE)", "signs": "agree"}, "clean": {"rev-vdW-DF2": -0.26, "r²SCAN+rVV10": -0.31, "optB88-vdW": -0.25, "RPBE": -0.13}}, "rise_from_the_clean_face_eV": {"rev-vdW-DF2": -0.24, "r²SCAN+rVV10": -0.24, "optB88-vdW": -0.24, "RPBE": -0.22, "range": "0.02 eV, 9% of their mean size (0.00 eV without RPBE)", "signs": "agree"}, "in_rev-vdW-DF2": {"bonded": "H to 1 Si and 1 Ti", "bonded_on_the_clean_face": "H to 1 Si and 1 Ti", "bonds_to_the_slab_Å": {"H1–Si(s)": [1.59], "H1–Ti(s)": [1.95]}, "bader_charge_e": -0.65, "work_function_eV": {"the_layer_alone": 4.3, "with_it": 4.26}, "wavenumbers_cm-1": "434 1154 1554", "to_the_nearest_spectators_Å": ["H1–H(l) 2.48", "H1–C(l) 2.71", "H1–C(l) 4.09"], "structure_Å": "H1 0.00 0.00 0.28; Ti(s) 1.11 -0.16 -1.30; Si(s) -1.12 -1.10 0.01; H(l) 0.49 1.45 2.23; C(l) -1.31 -1.79 1.84; C(l) 3.68 1.03 1.76"}, "notes": ["Some of the clean face's values are from a cell of another width."], "run_times": ["a search for a fragment's layers with the learned potential PET-MAD (216 atoms): 9,488 s on 16 vCPUs (AMD EPYC).", "anneals by molecular dynamics, and relaxations with a learned potential, and not DFT (166 atoms): 108 s on one shared H100.", "relaxations with a learned potential, and not DFT, 2 runs (166 to 167 atoms): 2 to 3 s each on one shared H100.", "rev-vdW-DF2 relaxation of a slab in our DFT code, 9 runs (166 to 167 atoms): 305 to 731 s each on 16 vCPUs (AMD EPYC, Intel Xeon).", "rev-vdW-DF2 single point on a slab in our DFT code, with a search for lower electronic states, 3 runs (166 to 167 atoms): 70 to 313 s each on 16 vCPUs (AMD EPYC).", "a search for a fragment's poses with the learned potential PET-MAD (97 atoms): 95 s on 16 vCPUs (Intel Xeon).", "a search for a fragment's poses among spectators with the learned potential PET-MAD (167 atoms): 1,272 s on 16 vCPUs (Intel Xeon).", "r²SCAN+rVV10 single point on a slab in our DFT code, with a search for lower electronic states, 2 runs (166 to 167 atoms): 141 to 147 s each on 16 vCPUs (AMD EPYC).", "optB88-vdW single point on a slab in our DFT code, with a search for lower electronic states, 2 runs (166 to 167 atoms): 44 to 50 s each on 16 vCPUs (AMD EPYC).", "RPBE single point on a slab in our DFT code, with a search for lower electronic states, 2 runs (166 to 167 atoms): 25 to 40 s each on 16 vCPUs (AMD EPYC).", "rev-vdW-DF2 force constants of an adsorbate by finite differences in our DFT code (167 atoms): 102 s on 16 vCPUs (AMD EPYC)."]}